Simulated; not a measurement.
{"formula": "Ca2Pt6B", "space_group": "Fm-3m", "property": "relaxed structure and formation energy", "method": {"name": "r²SCAN", "program": "our DFT code", "known_error": "On alloys and other crystals with few anions or none in our tests, it missed measured formation enthalpies by 0.05 eV per atom and volumes by 1.5% on average. Its competing phases and elements may have used one too. Put on one zero, their energies agreed within 0.13 meV per atom in nine of ten, but about one magnetic run in fifty ended in another state."}, "notes": ["A learned potential took the relaxation's first steps, and DFT finished it. No distortion of lower symmetry was looked for, except any that an order of spins or orbitals brings, so the crystal may be unstable against one.", "The values with spin–orbit coupling rest on a further run, with no atom moved. All the others leave it out. In our tests on six compounds, our DFT code and VASP differed by 0.01 eV per atom on average in the coupling's effect on the formation energy.", "The hull is built from a list of measured and predicted phases of these elements, in the same method. Most of those were relaxed by a learned potential and then loosely by DFT, which in a few left the potential's cell as it was.", "In our tests the cohesive energies of 22 transition metals missed by 0.4 eV per atom on average, and a compound carries its elements' errors in proportion.", "The states at the Fermi level are averaged over about 0.1 eV.", "The formation energy is relative to fcc Ca, fcc Pt and α-rhombohedral B.", "Our list of phases has no other structure of this formula, so none was compared."], "values": {"formation_energy_eV_per_atom": -0.811, "energy_above_hull_meV_per_atom": 22, "cohesive_energy_eV_per_atom": 5.75, "band_gap_eV": 0.0, "states_at_fermi_level_per_eV_per_atom": 0.45, "unenhanced_sommerfeld_coefficient_mJ_per_K2_per_mol_of_atoms": 1.05, "density_g_per_cm3": 14.62, "volume_Å3_per_atom": 15.92, "magnetic_order": "none", "formation_energy_with_spin_orbit_eV_per_atom": -0.761, "band_gap_with_spin_orbit_eV": 0.0, "states_at_fermi_level_with_spin_orbit_per_eV_per_atom": 0.45, "dimensions_of_bonding": 3, "is_polar": false, "nearest_neighbours_Å": {"Pt–B": 2.14, "Ca–Pt": 2.94}, "neighbours": {"Ca": "12 Pt at 2.94 Å [cuboctahedron]", "Pt": "1 B at 2.14 Å, 4 Pt at 2.85 Å and 4 Ca at 2.94 Å", "B": "6 Pt at 2.14 Å [BPt₆ octahedron]"}, "lowest_mixture_of_other_formulas": [{"formula": "CaPt2", "space_group": "Fd-3m", "share_of_atoms": 0.5, "formation_energy_eV_per_atom": -1.024, "structure_is_from": "the Materials Project"}, {"formula": "CaPt6B2", "space_group": "P6/mmm", "share_of_atoms": 0.5, "formation_energy_eV_per_atom": -0.641, "structure_is_by_analogy": true}], "energy_above_that_mixture_meV_per_atom": 22}, "structure": {"cell": {"a": 8.307}, "sites": [["Ca", "8c", 0.25, 0.25, 0.25], ["Pt", "24e", 0.2573, 0, 0], ["B", "4a", 0, 0, 0]], "relaxed_in": "r²SCAN", "before_relaxation": {"source": "a calculated one from the Alexandria database", "space_group": "Fm-3m", "cell": {"a": 8.378}, "sites": [["Ca", "8c", 0.25, 0.25, 0.25], ["Pt", "24e", 0.2572, 0, 0], ["B", "4a", 0, 0, 0]]}}, "notes_on_the_results": {"notes": ["The relaxed crystal is itself among the listed phases, one from Alexandria.", "No lower state came from starting with parallel spins."]}, "run_times": {"relaxation_and_ground_state": ["The learned potential PET-MAD, first guess at the structure, which DFT may not use (9 atoms): 15 s on 4 vCPUs (AMD EPYC).", "Our DFT code, r²SCAN single point, 5 runs (9 atoms): from 6 s (6×6×6 k-mesh, light settings) to 13 s (9×9×9 k-mesh) on 4 vCPUs (AMD EPYC), summing to 47 s.", "Our DFT code, r²SCAN relaxation (9 atoms, 7×7×7 k-mesh, 5 steps): 11 s on 4 vCPUs (AMD EPYC).", "Our DFT code, r²SCAN single point with band energies (9 atoms, 7×7×7 k-mesh, bands at 68 k-points): 16 s on 4 vCPUs (AMD EPYC).", "Our DFT code, r²SCAN single point with density of states (9 atoms, 5×5×5 k-mesh, 10×10×10 k-mesh for the density of states): 10 s on 4 vCPUs (AMD EPYC).", "Our DFT code, r²SCAN+SOC single point with density of states (9 atoms, 5×5×5 k-mesh, 10×10×10 k-mesh for the density of states): 16 s on 16 vCPUs (AMD EPYC).", "Together these used 11 vCPU-minutes."]}}